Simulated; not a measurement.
{"what": "The passage of one V atom through monolayer 1T-ZrS₂ with no defect.", "series": ["Metals through monolayer 1T-ZrS₂ with no defect (the metal changes)", "V through openings in monolayer 1T-ZrS₂ (the opening changes)", "V through sheets with no defect (the sheet changes)"], "method": "Plane-wave PAW DFT in our DFT code, with a smooth cutoff about 390 eV, Gaussian smearing of 0.01 eV, a dipole correction and a search for lower electronic states at each minimum and top. Structures, and every value that names no other method, are from r²SCAN+rVV10 on Γ alone, at its own lattice constant. The values of HSE06+rVV10, rev-vdW-DF2, RPBE are single points at those structures, and not their own minima or saddles. HSE06's rVV10 has our DFT code's own fitted damping. RPBE has no dispersion. Each value under energies includes the change that r²SCAN+rVV10 gave on a Γ-centred 3×3 k-mesh. The periodic cell is neutral, with one guest, and the sheet free-standing, with no substrate, metal film or field. Energies are static, with no zero-point or thermal terms, and with collinear spin and no spin–orbit coupling.", "search": "The learned potential PET-MAD-S 1.6 proposed the structures: it dropped the atom on up to ten spots of each face (or of one, where they're alike) and put it at 16 random places in the sheet, all within 2.4 Å of the cell's middle, and relaxed 14 ways through, of which 3 had their minima relaxed in DFT. The minima and tops given here were then relaxed in r²SCAN+rVV10, with every atom free and the cell fixed, the tops by a climbing elastic band. The atom was also dropped on any of the usual sites that those lacked in r²SCAN+rVV10 itself. The path is the lowest over all those hops, which may be joined through copies by symmetry. Hops that looked far lower than the highest weren't climbed. No path was tried on which the atom stays behind in place of one of the sheet's, so a lower route may exist.", "lab_check": "The barriers are unchecked, as we found no measured one for a metal's passage through a known opening. Against related measurements, mostly on supported sheets or bulk crystals, r²SCAN+rVV10 missed two of our marks. Taking a top under the free atom's energy plus 0.3 eV as passable, it gave 4 of 5 reported outcomes (3 of them inferred with DFT's help), but not the only one that was blocked, Au at bilayer silica. For K on graphene it gave a binding 46% (0.46 eV) stronger, and a height just over 7% lower, than those on graphite, against marks of 25% and 7%. It met our marks on 6 bond lengths in graphene's holes (1.2% off on average; 4 are EXAFS fits of N-doped carbon powders) and on adatoms' sites and magnetism (5 of 6 right, but not Co's site).", "known_errors": "The search can miss a lower path or minimum. A second one, with other random starts and twice the effort, moved 5 of 58 random cases' barriers by over 0.1 eV: one down by 0.4 eV (53%), and four up by 8 to 14%. Another learned potential led DFT to a barrier over 0.1 eV lower in 2 of 27 (by 4 to 5%), and to such a deeper minimum in 1 of 28 (by 7% of its binding). Cells about twice as large moved 10 barriers by 0.05 eV on average (1.5% of their mean, but 45% of the smallest), and their binding energies by up to 7%, though the cases that depend most on the k-mesh weren't among them. In 4 cases VASP, on the same structures, differed by up to 0.02 eV in the barrier (at most 8%) and up to 0.13 eV in the binding energy (29% of that one).", "definitions": "A minimum counts if the guest has pulled none of the sheet's atoms from its place, or else only where no other was found. A landing is the lowest such one that an atom dropped from that side relaxed into, which can lie within the sheet, or at which the proposed paths stopped at over 1.9 Å from the middle on that side, if the way from there has the same top. A barrier is the path's top over that landing, so it leaves out the energy to get away again afterwards. The binding energy is the free atom's and the empty sheet's, less that of the deepest minimum that counts, which needn't lie on the path. A height is over the sheet's middle plane, as that lies about the atom. The solid metal is bcc V.", "doubts": ["Some of these results are doubtful; see the notes after them."], "empty_sheet": {"cell": "Zr16S32", "unstrained_lattice_constant_A": 3.678, "faces_are_alike": true, "widest_straight_channel_radius_to_the_nuclei_A": 1.21, "cell_moment_muB": {"r²SCAN+rVV10": 0.0, "HSE06+rVV10": 0.0, "rev-vdW-DF2": 0.0, "RPBE": 0.0}, "highest_filled_and_lowest_empty_level_from_the_upper_vacuum_eV": {"r²SCAN+rVV10": [-6.78, -5.27], "HSE06+rVV10": [-7.12, -5.12]}}, "free_atom_moment_muB": {"r²SCAN+rVV10": 5.0, "HSE06+rVV10": 5.0, "rev-vdW-DF2": 5.0, "RPBE": 5.0}, "outcome": "In r²SCAN+rVV10 the cell's moment is 1 μB at the upper landing and 3 at the top, so the barrier assumes that the spin changes freely on the way.", "energies": {"barrier_from_above_eV": {"r²SCAN+rVV10": 2.59, "HSE06+rVV10": 2.67, "rev-vdW-DF2": 2.24, "RPBE": 2.16}, "binding_energy_eV": {"r²SCAN+rVV10": 3.76, "HSE06+rVV10": 3.38, "rev-vdW-DF2": 4.24, "RPBE": 3.67}, "top_over_the_free_atom_eV": {"r²SCAN+rVV10": -1.18, "HSE06+rVV10": -0.71, "rev-vdW-DF2": -2.0, "RPBE": -1.51}, "deepest_minimum_over_the_solid_metal_eV": {"r²SCAN+rVV10": 1.15}, "top_over_the_solid_metal_eV": {"r²SCAN+rVV10": 3.73}}, "agreement": {"barrier_from_above": "The 4 functionals span 0.51 eV (20% of r²SCAN+rVV10's value), and agree on the sign.", "binding_energy": "The 4 functionals span 0.86 eV (23% of r²SCAN+rVV10's value), and agree on the sign.", "top_over_the_free_atom": "The 4 functionals span 1.29 eV (109% of r²SCAN+rVV10's value), and agree on the sign."}, "rates": {"about": "log₁₀ of the passages a second of an atom at the upper landing, by Arrhenius's law with an assumed, and not calculated, attempt frequency of 10¹³ per second. It leaves out getting away on the far side, and the atom's leaving by easier ways.", "at_100_C": {"r²SCAN+rVV10": -22.0, "HSE06+rVV10": -23.1, "rev-vdW-DF2": -17.3, "RPBE": -16.2, "spread_in_decades": 6.9}, "at_400_C": {"r²SCAN+rVV10": -6.4, "HSE06+rVV10": -7.0, "rev-vdW-DF2": -3.8, "RPBE": -3.2, "spread_in_decades": 3.8}}, "landing_from_above": {"height_A": 2.3, "nearest_neighbours_A": {"S": [2.27, 2.29, 2.29], "Zr": [3.16, 3.16, 3.29]}, "guest_hirshfeld_moment_muB": 2.15, "guest_bader_charge_e": 1.24, "largest_move_of_a_sheet_atom_A": 0.17, "cell_moment_muB": {"r²SCAN+rVV10": 1.0, "HSE06+rVV10": 1.0, "rev-vdW-DF2": 1.0, "RPBE": 1.0}, "about_the_moments": "On the finer k-mesh r²SCAN+rVV10 gives the cell 3.0 μB, so these moments, and the splitting of any levels, come partly from the coarser one.", "highest_filled_and_lowest_empty_level_from_the_upper_vacuum_eV": {"r²SCAN+rVV10": [-5.05, -4.88], "HSE06+rVV10": [-5.14, -4.72]}}, "top_of_the_path": {"height_A": 0.24, "nearest_neighbours_A": {"S": [2.42, 2.45, 2.53, 2.58, 2.58], "Zr": [2.61, 2.73, 3.06, 3.38]}, "guest_hirshfeld_moment_muB": 1.8, "guest_bader_charge_e": 1.11, "sheet_bonds_opened": ["S–Zr from 2.57 to 4.53 Å", "S–Zr from 2.57 to 4.30 Å"], "largest_move_of_a_sheet_atom_A": 1.47, "cell_moment_muB": {"r²SCAN+rVV10": 3.0, "HSE06+rVV10": 1.0, "rev-vdW-DF2": 3.0, "RPBE": 3.0}, "highest_filled_and_lowest_empty_level_from_the_upper_vacuum_eV": {"r²SCAN+rVV10": [-5.23, -5.06], "HSE06+rVV10": [-5.25, -4.93]}, "energy_of_bending_the_sheet_alone_eV": 3.7}, "path": {"about": "From above to below, in r²SCAN+rVV10, without the finer mesh. Energies count from the landing from above, and the images' include the smearing's entropy.", "steps": [{"minimum_eV": 0.0, "height_A": 2.3, "nearest_neighbours_A": {"S": [2.27, 2.29, 2.29], "Zr": [3.16, 3.16, 3.29]}}, {"hop": "not climbed, as it looked far lower than the highest"}, {"minimum_eV": 0.44, "height_A": 1.23, "nearest_neighbours_A": {"S": [2.27, 2.27, 2.27, 2.48], "Zr": [2.88, 2.88, 2.88]}}, {"hop": "climbed", "top_eV": 2.53, "images_height_A": [1.23, 1.26, 0.84, 0.24, -0.27, -1.18, -1.3, -1.28, -1.24], "images_eV": [0.44, 0.81, 2.21, 2.53, 2.48, 1.19, 0.44, 1.0, 0.71], "images_cell_moment_muB": [5.0, 5.0, 3.0, 3.0, 3.0, 3.0, 3.0, 3.0, 3.0], "its_dips_relaxed": [{"minimum_eV": 0.4, "height_A": -1.31, "nearest_neighbours_A": {"S": [2.24, 2.26, 2.26, 2.54], "Zr": [2.83, 2.85, 2.86]}}]}, {"minimum_eV": 0.71, "height_A": -1.24, "nearest_neighbours_A": {"S": [2.32, 2.32, 2.37, 2.39], "Zr": [2.73, 3.28, 3.28]}}, {"hop": "not climbed, as it looked far lower than the highest"}, {"minimum_eV": 0.44, "height_A": -1.23, "nearest_neighbours_A": {"S": [2.27, 2.27, 2.27, 2.48], "Zr": [2.88, 2.88, 2.88]}}, {"hop": "not climbed, as it looked far lower than the highest"}, {"minimum_eV": 0.0, "height_A": -2.3, "nearest_neighbours_A": {"S": [2.27, 2.29, 2.29], "Zr": [3.16, 3.16, 3.29]}}], "higher_paths_tops_eV": [2.67]}, "structures": {"about": "Cartesian positions in Å, from r²SCAN+rVV10, of the guest and of 24 of the sheet's atoms about its way.", "cell": [[14.714, 0.0, 0.0], [-7.357, 12.742, 0.0], [0.0, 0.0, 17.0]], "empty": ["Zr -0.92 1.59 0.00", "S 0.92 0.53 1.44", "S -0.92 -0.53 -1.44", "S -0.92 3.72 1.44", "S -2.76 2.65 -1.44", "Zr 0.92 -1.59 0.00", "S 2.76 -2.65 1.44", "S 0.92 -3.72 -1.44", "Zr 2.76 1.59 0.00", "S 4.60 0.53 1.44", "S 2.76 -0.53 -1.44", "Zr 0.92 4.78 0.00", "S 2.76 3.72 1.44", "S 0.92 2.65 -1.44", "Zr 4.60 -1.59 0.00", "S 4.60 2.65 -1.44", "S -4.60 -2.65 1.44", "Zr -4.60 1.59 0.00", "S -2.76 0.53 1.44", "S -4.60 -0.53 -1.44", "Zr -0.92 -4.78 0.00", "Zr -2.76 -1.59 0.00", "S -0.92 -2.65 1.44", "S -2.76 -3.72 -1.44"], "landing_from_above": ["V -0.89 -0.51 2.27", "Zr -0.92 1.61 -0.07", "S 0.96 0.55 1.49", "S -0.91 -0.52 -1.48", "S -0.92 3.69 1.44", "S -2.77 2.68 -1.47", "Zr 0.94 -1.60 -0.07", "S 2.73 -2.64 1.44", "S 0.93 -3.73 -1.47", "Zr 2.77 1.60 -0.02", "S 4.58 0.52 1.47", "S 2.79 -0.53 -1.48", "Zr 0.92 4.75 -0.01", "S 2.74 3.71 1.47", "S 0.94 2.68 -1.48", "Zr 4.58 -1.58 -0.01", "S 4.62 2.66 -1.43", "S -4.55 -2.63 1.42", "Zr -4.64 1.64 -0.02", "S -2.78 0.51 1.48", "S -4.61 -0.50 -1.47", "Zr -0.90 -4.83 -0.02", "Zr -2.82 -1.63 -0.16", "S -0.94 -2.66 1.48", "S -2.74 -3.74 -1.47"], "top_of_the_path": ["V -0.28 0.00 0.09", "Zr -1.06 2.15 1.35", "S 0.85 0.72 2.14", "S -0.88 -0.73 -2.14", "S -0.97 4.46 2.06", "S -2.51 2.68 -0.87", "Zr 1.05 -2.03 -1.16", "S 2.51 -2.62 0.94", "S 0.99 -4.30 -2.00", "Zr 2.68 1.58 0.56", "S 4.65 0.34 1.60", "S 2.76 -0.23 -1.41", "Zr 0.90 4.84 0.25", "S 2.77 3.83 1.73", "S 0.53 2.34 -0.65", "Zr 4.58 -1.58 -0.12", "S 4.47 2.60 -1.15", "S -4.44 -2.62 1.09", "Zr -4.60 1.60 0.06", "S -2.57 0.17 1.25", "S -4.67 -0.34 -1.62", "Zr -0.92 -4.85 -0.27", "Zr -2.72 -1.67 -0.68", "S -0.66 -2.42 0.71", "S -2.77 -3.93 -1.80"]}, "notes_on_the_results": {"doubts": ["The finer k-mesh moved r²SCAN+rVV10's binding energy from 4.19 to 3.76 eV, so it probably depends on the cell's size too. On that mesh the guest leaves a band partly filled, which at this coverage costs an energy that a lone atom wouldn't pay."]}, "run_times": ["relaxation with r²SCAN+rVV10 in our DFT code (3 atoms): 7 s on 8 vCPUs (AMD EPYC).", "starting structures, relaxed by the learned potential PET-MAD-S 1.6 (48 atoms): 31 s on 4 vCPUs (AMD EPYC).", "r²SCAN+rVV10 relaxations in our DFT code, with searches for lower electronic states, 12 runs (48 to 49 atoms): 28 to 435 s each on 16 vCPUs (AMD EPYC, Intel Xeon).", "a search for resting places and paths, by the learned potential PET-MAD-S 1.6 (49 atoms): 623 s on 8 vCPUs (Intel Xeon).", "r²SCAN+rVV10 climbing elastic band in our DFT code, with a search for lower electronic states at its top, 5 runs (49 atoms): 1,569 to 2,899 s each on 16 vCPUs (AMD EPYC, Intel Xeon).", "single points in our DFT code, with searches for lower electronic states, by r²SCAN+rVV10, rev-vdW-DF2, RPBE, 4 runs (1 to 49 atoms): 154 to 511 s each on 16 vCPUs (AMD EPYC, Intel Xeon).", "HSE06+rVV10 single point in our DFT code, started from r²SCAN+rVV10's, with searches for lower electronic states, 2 runs (49 atoms): 24 to 32 s each on one H100.", "single points in our DFT code, with searches for lower electronic states, by r²SCAN+rVV10 (48 atoms): 61 s on 16 vCPUs (AMD EPYC).", "HSE06+rVV10 single point in our DFT code, started from r²SCAN+rVV10's, with searches for lower electronic states, 2 runs (1 to 48 atoms): 19 to 23 s each on one H200.", "r²SCAN+rVV10 relaxation of the solid metal in our DFT code (1 atoms): 21 s on 8 vCPUs (AMD EPYC)."]}